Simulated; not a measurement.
{"material": "amorphous SiO₂/largely crystalline HfO₂ with an oxide layer of 50% Ga and 50% Sn", "family": "dipole layers between amorphous silica and largely crystalline hafnia", "design": {"dopant": "Sn", "codopant": "Ga", "share": 50}, "added_cations_1e14_per_cm2": {"Ga": 3.63, "Sn": 3.63}, "method": "Learned potentials made this structure. NEP89 quenched the two films, and PET-MAD relaxed them, and then, with every mass set to 25 u, melted the middle of the stack at 5000 K, held it at 3200 K for 4.5 ps, cooled it to 1400 K in 9 ps and then to 100 K, and relaxed it. r²SCAN at 500 eV (PAW, Γ point, dipole correction) then relaxed it for up to 12 steps, towards 0.12 eV/Å. Atoms tagged 0 stayed where the potentials put them, and those tagged 2 moved as one body. The undoped stacks' and crystalline oxides' values were calculated beforehand in the DFT code, with the same PAW files. A threshold shift is the vacuum step of a blank, which is the same stack with a layer of HfO₂, less this stack's.", "check_against_measurements": "This method missed its check: for six elements, differences between mean shifts were 0.32 V off, where 0.25 was allowed and predicting no change gives 0.44. That supports a large change's direction, and not its size. The other quantities are unchecked. No measured shift was compared for Ga. No measured shift was compared for Sn.", "limits": "There is no silicon channel, gate metal or fixed charge, and the layer was put at the interface by hand. The potentials have no explicit long-range electrostatics. PET-MAD's energies favour large dipoles more than r²SCAN's do, so it probably exaggerates differences between layers. The slab's free faces can set its gap. The melt's height is fixed by an assumed volume for each oxide, which the added thickness mostly repeats.", "note": "This is one small glass. Its step scatters from glass to glass by 0.6 to 1.2 V, depending on the layer, so only the mean of many is a prediction. A state's shares are as the DFT code divides it among the atoms, and another division would give other shares.", "zero_of_the_shifts": "The blank only adds HfO₂ to HfO₂, which should shift nothing, yet its vacuum step lies 0.26 ± 0.05 V from that of the stack with no layer, for an unknown cause. So the zero of these shifts is unsure by about that much, and those from the blank were mostly more negative than the measured ones.", "threshold_shift_of_all_cells_V": {"mean": 0.035, "standard_error": 0.071, "cells": 122, "mean_from_the_stack_with_no_layer": 0.296}, "r2SCAN": {"vacuum_step_hafnia_less_silica_eV": -1.232, "slab_gap_eV": 3.534, "highest_filled_state_shares": {"O": 0.95, "Si": 0.0, "Hf": 0.03, "Sn": 0.0, "Ga": 0.02}, "lowest_empty_state_shares": {"O": 0.59, "Si": 0.02, "Hf": 0.09, "Sn": 0.24, "Ga": 0.06}, "threshold_shift_V": -0.413, "largest_force_left_eV_per_angstrom": 0.885, "dopants": {"Ga": {"effective_coordination_number": 4.51, "oxygen_bond_angstrom": 1.903, "share_of_its_oxygens_on_Si": 0.12, "share_of_its_oxygens_on_Hf": 0.81}, "Sn": {"effective_coordination_number": 4.59, "oxygen_bond_angstrom": 2.008, "share_of_its_oxygens_on_Si": 0.29, "share_of_its_oxygens_on_Hf": 0.59}}, "Si_O_Si_bridges": 43, "oxygens_on_one_Si": 9, "O_O_bonds": 0}, "structure_from_the_learned_potentials": {"cell_angstrom": [10.5, 10.5, 29.0], "elements": "O Si Si O O Si Si O O Si O O Si O O O O O Si O O O O O O O O O Si O O Si O O O Si Si O O O Si O O O Si O O Si O O Si Si Si O Si O O O O Si O O Si Si Si O Si Si O O O O O O Hf O Hf Hf O O O O Hf Hf O Hf O O O O O O Hf Hf O O Hf Hf O O Hf O O Hf Hf O O O O Hf Hf O O Hf O O Hf O O O O O Hf O O Hf O Hf O Hf O O O O Hf O O O Hf O O O O Hf Sn Sn O Ga Ga O O O O O O O O Sn Sn O O O O Ga Ga O", "tags": "0111010000010110100011110101010100000000111101111010001110010101110110011122112221212211122212112211221222211112112111221212121112222212112211211111111111111111111111", "positions_angstrom": [[0.079, 10.281, 7.69], [4.611, 2.78, 11.184], [7.876, 5.22, 11.063], [0.945, 3.931, 9.876], [1.404, 2.57, 7.487], [6.613, 3.751, 8.975], [5.028, 10.358, 7.055], [2.867, 2.865, 5.376], [10.083, 4.404, 7.71], [9.795, 4.608, 6.099], [2.537, 8.238, 8.459], [6.214, 5.309, 8.678], [1.362, 2.436, 5.865], [9.238, 8.563, 12.111], [4.574, 9.332, 11.177], [9.0, 10.304, 5.531], [8.402, 6.68, 10.516], [5.268, 10.115, 8.634], [1.043, 3.939, 8.286], [8.203, 4.44, 5.748], [9.124, 9.065, 9.353], [6.208, 5.702, 11.252], [3.169, 3.513, 11.151], [0.747, 7.794, 10.53], [4.459, 1.349, 6.751], [0.672, 10.258, 11.927], [0.972, 0.906, 5.475], [5.468, 7.662, 9.428], [0.024, 10.211, 6.053], [1.371, 4.99, 12.37], [4.045, 9.175, 6.522], [4.608, 10.467, 12.35], [6.815, 3.069, 7.531], [0.403, 8.743, 5.532], [2.076, 5.134, 7.892], [9.358, 0.05, 8.743], [3.682, 5.298, 8.113], [0.218, 3.483, 5.338], [10.279, 6.094, 5.649], [7.656, 1.917, 5.412], [5.452, 6.142, 9.844], [10.494, 9.414, 14.275], [8.526, 4.579, 12.366], [4.243, 1.257, 11.439], [0.621, 7.326, 6.272], [3.932, 5.572, 9.701], [5.485, 3.391, 12.387], [5.607, 9.166, 9.958], [7.082, 9.142, 10.645], [2.228, 7.192, 6.061], [0.234, 8.881, 12.728], [4.264, 2.882, 6.222], [7.805, 0.562, 6.276], [8.265, 0.832, 7.822], [10.368, 1.11, 11.525], [5.464, 2.949, 9.796], [7.898, 4.014, 9.946], [6.435, 10.212, 6.272], [4.238, 3.925, 7.48], [2.08, 6.261, 13.198], [4.31, 6.599, 7.36], [1.271, 7.645, 12.949], [3.308, 7.849, 7.07], [1.594, 3.743, 11.353], [1.105, 7.89, 9.069], [9.887, 1.012, 9.951], [7.058, 3.302, 5.96], [8.501, 8.319, 10.691], [3.654, 6.277, 12.713], [5.545, 3.432, 5.343], [0.199, 7.421, 7.856], [0.815, 2.408, 11.876], [9.668, 7.011, 19.914], [7.065, 6.649, 19.168], [4.141, 3.83, 22.136], [0.259, 3.833, 23.611], [5.518, 9.265, 19.527], [0.219, 9.012, 19.415], [5.557, 5.585, 21.653], [3.027, 5.58, 21.848], [2.701, 0.329, 23.659], [3.504, 10.188, 13.488], [6.805, 2.08, 23.237], [10.342, 3.455, 16.461], [8.278, 5.581, 21.848], [6.806, 9.079, 23.237], [9.855, 1.879, 17.72], [10.184, 1.932, 15.033], [4.288, 0.394, 20.032], [7.95, 7.329, 23.66], [5.51, 3.833, 23.608], [5.554, 2.083, 21.651], [5.461, 3.079, 16.439], [1.556, 9.078, 23.238], [4.418, 9.55, 17.882], [9.509, 3.663, 20.045], [1.556, 5.579, 23.239], [4.142, 7.331, 22.138], [9.456, 4.411, 14.861], [8.251, 0.089, 15.936], [1.556, 2.08, 23.236], [0.26, 0.333, 23.61], [6.664, 5.868, 14.123], [9.393, 3.83, 22.136], [9.392, 7.332, 22.137], [0.259, 7.335, 23.613], [0.305, 2.084, 21.653], [7.073, 9.199, 18.147], [9.482, 0.376, 19.931], [7.904, 5.556, 15.615], [5.306, 5.802, 19.066], [3.028, 9.079, 21.848], [1.32, 4.638, 19.088], [8.439, 5.253, 19.202], [7.951, 0.329, 23.659], [1.493, 0.021, 19.421], [8.159, 0.436, 18.141], [2.019, 2.236, 18.728], [2.7, 7.327, 23.661], [3.027, 2.082, 21.847], [5.072, 6.871, 17.36], [8.277, 9.081, 21.848], [3.076, 0.486, 18.274], [2.702, 3.83, 23.662], [2.243, 0.118, 16.323], [9.391, 0.331, 22.135], [6.836, 0.508, 19.755], [5.821, 2.253, 19.513], [7.24, 2.542, 14.679], [4.141, 0.331, 22.136], [5.509, 0.335, 23.609], [0.307, 5.585, 21.654], [8.278, 2.082, 21.847], [5.509, 7.334, 23.612], [10.398, 0.052, 15.802], [0.306, 9.084, 21.652], [6.925, 1.966, 17.646], [4.434, 2.118, 17.989], [6.806, 5.579, 23.238], [5.556, 9.084, 21.654], [4.55, 7.422, 20.02], [9.991, 9.628, 17.609], [7.952, 3.829, 23.661], [0.245, 2.022, 19.568], [6.262, 8.181, 16.64], [6.704, 0.574, 14.721], [9.032, 1.39, 12.425], [2.979, 4.9, 15.846], [2.897, 3.816, 18.687], [9.24, 4.953, 17.401], [6.649, 4.619, 16.741], [7.977, 7.427, 16.086], [1.718, 3.708, 16.39], [4.251, 3.91, 19.99], [2.071, 6.043, 14.805], [6.131, 0.172, 12.902], [4.947, 1.367, 15.417], [5.125, 5.095, 13.271], [8.87, 2.972, 13.577], [5.515, 9.402, 15.301], [6.769, 4.068, 19.452], [3.999, 4.629, 17.452], [4.394, 4.147, 14.915], [3.773, 10.395, 15.257], [0.958, 6.156, 19.906], [1.672, 7.708, 19.364]]}, "structure_after_r2SCAN": {"cell_angstrom": [10.5, 10.5, 29.0], "elements": "O Si Si O O Si Si O O Si O O Si O O O O O Si O O O O O O O O O Si O O Si O O O Si Si O O O Si O O O Si O O Si O O Si Si Si O Si O O O O Si O O Si Si Si O Si Si O O O O O O Hf O Hf Hf O O O O Hf Hf O Hf O O O O O O Hf Hf O O Hf Hf O O Hf O O Hf Hf O O O O Hf Hf O O Hf O O Hf O O O O O Hf O O Hf O Hf O Hf O O O O Hf O O O Hf O O O O Hf Sn Sn O Ga Ga O O O O O O O O Sn Sn O O O O Ga Ga O", "tags": "0111010000010110100011110101010100000000111101111010001110010101110110011122112221212211122212112211221222211112112111221212121112222212112211211111111111111111111111", "positions_angstrom": [[0.079, 10.281, 7.69], [4.528, 2.837, 11.14], [7.836, 5.264, 11.034], [0.905, 3.959, 9.869], [1.404, 2.57, 7.487], [6.602, 3.788, 8.956], [5.028, 10.358, 7.055], [2.867, 2.865, 5.376], [10.083, 4.404, 7.71], [9.795, 4.608, 6.099], [2.537, 8.238, 8.459], [6.217, 5.346, 8.633], [1.362, 2.436, 5.865], [9.138, 8.61, 12.081], [4.481, 9.349, 11.14], [9.0, 10.304, 5.531], [8.349, 6.72, 10.477], [5.268, 10.115, 8.634], [1.043, 3.939, 8.286], [8.203, 4.44, 5.748], [9.026, 9.083, 9.317], [6.171, 5.705, 11.216], [3.096, 3.597, 11.176], [0.693, 7.964, 10.503], [4.459, 1.349, 6.751], [0.551, 10.368, 11.99], [0.972, 0.906, 5.475], [5.44, 7.68, 9.418], [0.024, 10.211, 6.053], [1.278, 5.098, 12.348], [4.045, 9.175, 6.522], [4.45, 10.548, 12.241], [6.815, 3.069, 7.531], [0.403, 8.743, 5.532], [2.076, 5.134, 7.892], [9.358, 0.05, 8.743], [3.682, 5.298, 8.113], [0.218, 3.483, 5.338], [10.279, 6.094, 5.649], [7.656, 1.917, 5.412], [5.447, 6.159, 9.808], [10.237, 9.464, 14.271], [8.491, 4.645, 12.336], [4.155, 1.3, 11.253], [0.621, 7.326, 6.272], [3.936, 5.572, 9.692], [5.342, 3.405, 12.408], [5.554, 9.18, 9.959], [7.008, 9.168, 10.672], [2.228, 7.192, 6.061], [0.095, 8.983, 12.729], [4.264, 2.882, 6.222], [7.805, 0.562, 6.276], [8.265, 0.832, 7.822], [10.28, 1.215, 11.532], [5.426, 3.043, 9.79], [7.884, 4.05, 9.924], [6.435, 10.212, 6.272], [4.238, 3.925, 7.48], [1.973, 6.402, 13.144], [4.31, 6.599, 7.36], [1.161, 7.783, 12.905], [3.308, 7.849, 7.07], [1.519, 3.826, 11.363], [1.1, 7.925, 9.056], [9.855, 1.028, 9.951], [7.058, 3.302, 5.96], [8.424, 8.353, 10.663], [3.539, 6.391, 12.629], [5.545, 3.432, 5.343], [0.199, 7.421, 7.856], [0.744, 2.496, 11.892], [8.804, 6.97, 19.699], [6.211, 6.838, 18.838], [3.407, 3.973, 21.975], [-0.475, 3.976, 23.45], [5.079, 9.38, 19.444], [-0.224, 9.027, 19.272], [4.822, 5.728, 21.493], [2.292, 5.723, 21.687], [1.967, 0.472, 23.498], [3.279, 10.356, 13.325], [6.07, 2.222, 23.076], [10.16, 3.747, 16.462], [7.544, 5.724, 21.688], [6.071, 9.222, 23.076], [9.207, 2.281, 17.633], [10.083, 2.153, 15.05], [3.789, 0.525, 19.857], [7.216, 7.472, 23.5], [4.776, 3.976, 23.448], [4.82, 2.226, 21.49], [5.147, 3.282, 16.457], [0.822, 9.221, 23.077], [4.03, 9.536, 17.746], [8.724, 3.982, 19.868], [0.821, 5.722, 23.078], [3.408, 7.474, 21.977], [9.287, 4.589, 14.835], [7.968, 0.305, 15.842], [0.821, 2.222, 23.076], [-0.475, 0.476, 23.449], [6.488, 5.9, 14.002], [8.658, 3.973, 21.976], [8.657, 7.475, 21.976], [-0.475, 7.478, 23.452], [-0.43, 2.227, 21.492], [6.607, 9.346, 18.012], [9.021, 0.57, 19.755], [7.675, 5.752, 15.532], [4.492, 5.867, 19.065], [2.294, 9.222, 21.688], [0.649, 4.274, 19.166], [7.589, 5.391, 18.77], [7.217, 0.472, 23.498], [1.336, -0.412, 19.267], [7.729, 0.573, 18.044], [1.297, 2.062, 18.397], [1.966, 7.47, 23.5], [2.293, 2.225, 21.687], [4.2, 6.826, 16.947], [7.543, 9.224, 21.688], [2.601, 0.448, 18.083], [1.967, 3.972, 23.501], [1.918, 0.216, 16.108], [8.657, 0.474, 21.975], [6.339, 0.622, 19.688], [5.193, 2.287, 19.432], [7.06, 2.687, 14.601], [3.406, 0.474, 21.975], [4.775, 0.478, 23.448], [-0.428, 5.728, 21.493], [7.543, 2.224, 21.686], [4.774, 7.476, 23.451], [10.099, 0.2, 15.712], [-0.428, 9.226, 21.492], [6.398, 2.06, 17.6], [3.85, 2.199, 17.847], [6.072, 5.722, 23.077], [4.822, 9.226, 21.493], [3.843, 7.598, 19.853], [9.64, 9.85, 17.504], [7.217, 3.972, 23.5], [-0.406, 2.483, 19.426], [5.58, 8.22, 16.658], [6.396, 0.759, 14.694], [8.939, 1.531, 12.409], [3.0, 5.511, 16.01], [2.307, 3.645, 18.358], [9.058, 5.252, 17.297], [6.557, 4.756, 16.811], [7.371, 7.566, 16.11], [1.538, 4.353, 16.609], [3.463, 3.964, 19.876], [1.968, 6.299, 14.751], [5.941, 0.271, 12.864], [4.644, 1.63, 15.307], [4.926, 5.134, 13.205], [8.739, 3.083, 13.594], [5.166, 9.61, 15.277], [5.973, 4.205, 19.338], [3.794, 4.591, 17.525], [4.205, 4.439, 14.959], [3.484, 10.618, 15.086], [-0.036, 5.928, 19.631], [0.856, 7.385, 19.107]]}, "run_times": ["melt and quench of 2 cells with the learned potential PET-MAD, 64 runs (166 atoms): 2,485 to 5,979 s each on 4 vCPUs (AMD EPYC, Intel Xeon).", "r²SCAN relaxation, 128 runs (166 atoms): 150 to 1,558 s each on 16 vCPUs (AMD EPYC, Intel Xeon).", "HSE06 single point, 4 runs (166 atoms): 434 to 637 s each on 16 vCPUs (AMD EPYC)."]}